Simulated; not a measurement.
{"formula": "Ti8NbMo2", "space_group": "C2/m", "property": "magnetic moments under pressure", "method": {"name": "r²SCAN, from cells of slightly less and more volume with the shape and atoms relaxed, at 0 K", "program": "dft", "known_error": "In our tests of r²SCAN on three strongly magnetic metals, the net moment's fall with pressure was within 12% of the measured one in two of them, but three times too small in YFe₂, and in 29 crystals whose d ln m/d ln V was 1 or more, another meta-GGA found no magnetic order in half, and typically differed by a factor of two in the rest."}, "caution": "The crystal's structure or ground state is in some doubt; see the notes after the results.", "structure": {"cell": {"a": 13.277, "b": 4.614, "c": 6.835, "beta": 117.47}, "sites": [["Ti", "4i", 0.1031, 0, 0.4623], ["Ti", "4i", 0.1849, 0, 0.9426], ["Ti", "4i", 0.3514, 0, 0.7928], ["Ti", "4i", 0.45, 0, 0.2674], ["Nb", "2a", 0, 0, 0], ["Mo", "4i", 0.28, 0, 0.3673]], "relaxed_in": "r²SCAN", "starting_structure": "a calculated one from the Alexandria database"}, "values": {"log_moment_slope_with_log_volume": 6.45, "hydrostatic_bulk_modulus_GPa": 124}, "ground_state": {"method": "r²SCAN", "program": "dft", "energy_above_hull_meV_per_atom": 52, "magnetic_order": "antiferromagnetic", "kind_of_order_is_decided_in_this_method": false}, "notes_on_the_results": {"notes": ["With 2% less and more volume (steps of 0.02 in ln V), and the shape and atoms relaxed, in the same magnetic order, the pressure changes by +2.58 and −2.39 GPa, which is a bulk modulus of 124 GPa. Each 1% of volume changes a by 0.30%, b by 0.34% and c by 0.32%, and the angles too.", "The integral of the spin density's size, which is 0.42 μB per atom, changes by −12.65% when squeezed and by +13.16% when stretched, so d ln m/d ln V is 6.45.", "The remaining notes are on the crystal's structure and ground state.", "The magnetic order is undecided, since the lowest states are too close to rank with confidence. DFT often gives a metal weak moments that the real one lacks, so this one's may not be real."]}, "run_times": {"this_property": ["r²SCAN relaxation in a fixed cell, 9 runs (22 atoms, 288 k-points, spin-polarised): from 1.7 min (2 steps) to 6.6 min (4 steps) on 16 vCPUs, summing to 36 min."]}}